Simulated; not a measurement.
{"formula": "Pd4Cu4Zn", "space_group": "I4/mmm", "property": "electric field gradients and quadrupole couplings", "method": {"name": "r²SCAN", "program": "our DFT code", "known_error": "In our tests on 74 crystals, 83 quadrupole couplings of various elements lay typically 10% from the measured ones, and within 25% four times in five, though small ones can be far off."}, "notes": ["The gradients are for atoms at rest. Vzz is the tensor's principal value of largest size. A coupling is the size of eQVzz/h, for the isotope's tabulated quadrupole moment Q (Stone, IAEA, INDC(NDS)-0833, 2021).", "The gradient at Pd is what is left of large parts that cancel. In our repeats of gradients over 0.3 × 10²¹ V/m² that passed our other checks, our DFT code's and VASP's sizes differed by over a quarter at 3 of 36 sites of Pd and 12 of 55 of Pt."], "caution": "Some of these results are doubtful; see the notes after them.", "values": {"sites": {"Pd": {"Vzz_1e21_V_per_m2": -1.92, "asymmetry": 0.8, "isotope": "105Pd", "quadrupole_coupling_size_MHz": 30.7, "highest_NQR_line_MHz": 8.4}, "Cu": {"Vzz_1e21_V_per_m2": 2.2, "asymmetry": 0.5, "Vzz_axis": "at right angles to c", "isotope": "63Cu", "quadrupole_coupling_size_MHz": 11.7, "highest_NQR_line_MHz": 6.09}, "Zn": {"Vzz_1e21_V_per_m2": 3.83, "asymmetry": 0.0, "isotope": "67Zn", "quadrupole_coupling_size_MHz": 11.3, "highest_NQR_line_MHz": 3.39}}}, "structure": {"cell": {"a": 7.838, "c": 3.875}, "sites": [["Pd", "8i", 0.3206, 0, 0], ["Cu", "8h", 0.3353, 0.3353, 0], ["Zn", "2a", 0, 0, 0]], "relaxed_in": "r²SCAN", "starting_structure": "a calculated one from the Alexandria database"}, "ground_state": {"method": "r²SCAN", "program": "our DFT code", "energy_above_hull_meV_per_atom": 56, "magnetic_order": "none"}, "notes_on_the_results": {"notes": ["By Löwdin's projections, Cu's d orbitals hold 9.79 electrons, and dxy + dx²−y² − (dxz + dyz)/2 − dz² is 0.00, with z along the axis of Vzz. These counts move charge from anions to cations, so they compare only between sites with like neighbours, and to about 0.03 electron. A positive imbalance makes Vzz more positive, but uneven p orbitals, which aren't counted, often outweigh it.", "At Pd and Zn, a coarser mesh of k-points may change the gradient by up to a quarter, or by 0.04 × 10²¹ V/m² where it is small."]}, "run_times": {"this_property": ["Our DFT code, r²SCAN single point with electric field gradients (9 atoms, 3,993 k-points): 19 s on 16 vCPUs (AMD EPYC).", "Our DFT code, r²SCAN single point with electric field gradients (9 atoms, 1,536 k-points): 48 s on 4 vCPUs (Intel Xeon).", "Our DFT code, r²SCAN single point (9 atoms, 1,029 k-points): 35 s on 4 vCPUs (AMD EPYC).", "Together these used 11 vCPU-minutes."]}}